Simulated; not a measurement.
{"formula": "V2O3(SeO4)2", "space_group": "C2/c", "property": "point defect", "of": {"defect": "interstitial O"}, "method": {"name": "HSE06 supercell at one k-point, with the atoms held where r²SCAN left them after a search in PBEsol, and corrected for its size", "program": "VASP 6.6.1, with our DFT code for the band gap and the permittivities, and pydefect 0.10.1 for the correction"}, "notes": ["Charges from +2 to −2 were calculated, in a supercell of 90 atoms whose images lie 9.8 Å apart. There, at one mean-value k-point, away from Γ, VASP relaxed 20 defect structures with PBEsol, and then, with r²SCAN, the best at each charge that the defect held. A relaxation stops, often at its first step in the second functional, once it is predicted to gain under 4 meV more in the first or 8 meV in the second, and that gain is counted. One that runs out of steps may have up to 50 meV left. The size correction (after Kumagai and Oba) uses a static permittivity of 7.6 to 17.9 by axis.", "Each charge's spin was chosen at a k-point that splits degenerate levels, and in PBEsol unless another came close there, so a higher one may be the true one. Only its likeliest places were calculated, so a lower one may have been missed. Only the nearest neighbours are listed, so longer bonds may be left out.", "In such a compound of V, HSE06's gap may be too wide as well as too narrow, and the levels' depths err with it.", "The remaining notes are on the crystal's structure and ground state.", "In our tests on thirteen oxides of pentavalent V, the gap in r²SCAN was from 13% narrower than the measured one to 30% wider, and more often wider."], "caution": "Some of these results are doubtful; see the notes after them.", "structure": {"cell": {"a": 15.398, "b": 5.567, "c": 9.815, "beta": 111.54}, "sites": [["V", "8f", 0.1214, 0.0863, 0.2933], ["Se", "8f", 0.1467, 0.3647, 0.5995], ["O", "4e", 0, 0.1123, 0.25], ["O", "8f", 0.0909, 0.4059, 0.1254], ["O", "8f", 0.0956, 0.1095, 0.6181], ["O", "8f", 0.1474, 0.3634, 0.4306], ["O", "8f", 0.1514, 0.1157, 0.9113], ["O", "8f", 0.2445, 0.151, 0.2805]], "relaxed_in": "r²SCAN", "starting_structure": "a calculated one from the Materials Project"}, "values": {"host_band_gap_eV": 3.74, "stable_charges": null, "transition_levels": [{"charges": "+2/0", "above_valence_band_eV": 1.82, "below_conduction_band_eV": 1.91}, {"charges": "0/-1", "above_valence_band_eV": null, "below_conduction_band_eV": null}]}, "ground_state": {"method": "r²SCAN", "program": "our DFT code", "energy_above_hull_meV_per_atom": 28, "magnetic_order": "none"}, "notes_on_the_results": {"notes": ["VASP then ran HSE06 on four of the defect's structures and on the perfect cell, with the atoms held. Those are the states that were stable in r²SCAN or might become so, and the hybrid hasn't tested any other charge. The valence-band top is the perfect cell's highest level, moved by r²SCAN's step from its k-point to the true top, and the gap of 3.7 eV is HSE06's by our DFT code.", "The study in r²SCAN has these doubts. At a charge of −1, but for the move of the conduction-band bottom to HSE06's, electrons are bound hardly more deeply than in the perfect crystal, if at all, and may lie on the host. So that charge isn't counted. Whether a charge more negative than 0 is stable isn't known, since that turns on an energy that this method can't give. The hybrid ran only on its structures, so a level beside a charge of −1 isn't settled here either.", "As the Fermi level rises through the gap, the defect's charge seems to go from +2 to 0, then −1. (+2/0) lies 1.82 eV above the valence-band top and 1.91 eV below the conduction-band bottom. It takes more than one electron at once, but there the charge +1 lies 0.06 eV higher, so near that a negative U isn't shown. (0/−1) isn't settled, and came out 3.31 eV above the valence-band top and 0.43 eV below the conduction-band bottom.", "Counting from the valence-band top, the study from r²SCAN's energies, in the same gap, has (+2/+1) at 1.82 eV; (+1/0) at 1.86 eV; (0/−1) at 3.50 eV. Not all of that study's levels are settled.", "At a charge of −1, with one unpaired electron and 63% of the atoms' spin on one V, it has 1 O at 1.39 Å. At a charge of 0, with two unpaired electrons and 95% of the atoms' spin on two O, it has 1 O at 1.21 Å, and one O atom has moved 1.4 Å towards it. At a charge of +2, with two unpaired electrons and 95% of the atoms' spin on two O, it has 1 O at 1.22 Å.", "At a charge of +1, HSE06 leaves a force of 2.7 eV/Å, net of any in the perfect cell, on an atom of a localised state that misses being stable by 0.06 eV, so that state might gain up to some tenths of an eV by relaxing."], "on_the_method": {"known_error": "This sort of defect wasn't checked systematically, but donors' levels deeper than 0.1 eV were 0.3 eV from measured ones on average, and anion vacancies' 0.5 eV."}}, "run_times": {"this_property": ["Our DFT code, r²SCAN single point (30 atoms, 30 k-points): 16 s on 4 vCPUs (Intel Xeon Platinum 8488C).", "Our DFT code, HSE06 single point with band energies (30 atoms, 30 k-points, bands at 2 k-points): 4.3 min on 16 vCPUs (AMD EPYC).", "Our DFT code, r²SCAN single point with band energies (30 atoms, 60 k-points, bands at 4 k-points): 10 s on 16 vCPUs (AMD EPYC).", "Our DFT code, r²SCAN DFPT Γ-point phonons, permittivity and Born charges with their ground state (30 atoms, 36 k-points, further k-points of its own for the field's response): 6 s on one H100 GPU.", "pydefect, finite-size charge corrections, 20 runs: 2 to 4 s each on 4 vCPUs, summing to 54 s.", "Its runs, timed or not, include those on the perfect crystal, and the semilocal search for the defect's structures."]}}